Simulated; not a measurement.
{"material": "amorphous Nb₀.₇Tm₀.₃O₂.₂ on Si", "family": "amorphous insulators on silicon, germanium and other cubic channels", "design": {"channel": "Si", "host": "Nb", "guest": "Tm", "share": 0.3, "nitrogen": 0}, "what": "one periodic stack of amorphous Nb₀.₇Tm₀.₃O₂.₂ and Si(001), with two interfaces", "formula": "Nb24Tm10O91Si88", "method": "A stack is periodic, with two abrupt interfaces on Si(001), and has no native oxide, interlayer, hydrogen or fixed charge. The insulator has just enough extra anions to take the electrons of the faces' cut bonds. The insulator was melted and quenched between the faces by the learned potential PET-MAD, with every mass set to 25 u, under restraints that keep the channel whole, its back bonds free of anions, the anions apart and the film unpolarised. Then r²SCAN relaxed it for up to about eight steps at one k-point, with the channel's inner planes held, and lined up the two sides by the potentials at their atoms. The insulator's edges are medians over 6 cells of the glass alone, which PET-MAD quenched and r²SCAN relaxed. They are from PBE0 with 1/ε∞ of exact exchange, in one snapshot of PET-MAD's zero-point and 300 K vibrations. The channel's edges are HSE06's at r²SCAN's lattice, with the valence edge raised as spin–orbit coupling raises r²SCAN's. The code is our DFT code, but for the channel's lattice and spin–orbit shift and the glass's ε∞, which are VASP's.", "check_against_measurements": {"summary": "This method failed its check, against internal photoemission from one group on 12 channels and photoemission from seven groups on silicon. Between channels, a change in the insulator's conduction edge over the channel's valence edge was 0.68 eV off (root mean square), where 0.5 was allowed and predicting no change gives 0.70. A change of insulator was 0.69 eV off for electrons, against 0.64, and 0.87 for holes, against 0.92. Without silica, both were about twice as far off as predicting no change. Against internal photoemission, the conduction edges of insulators other than silica lay 0.5 eV too low on silicon, on average, and 0.5 eV too high on germanium. Barriers for holes were 0.7 eV too high on average, and Al₂O₃'s and HfO₂'s on silicon 0.9 to 2.3 eV too high. Nine of the alloy channels weren't compared, SiGe among them. The channel's gap, which the barrier for electrons subtracts, is unchecked, as are the density, the permittivity and the bonds.", "properties": {}}, "known_limit": "Where our DFT code holds a lanthanide's 4f shell in the core, it uses pslibrary's PAW files with an added f projector. That projector was set by agreement with VASP, so a repeat in VASP isn't wholly independent.", "caveats": ["The potential feels no long-range field, and it sets where the ions near the interface end up, and so the interface's dipole. Melting eight pairs again in r²SCAN moved their mean barriers by up to 0.7 eV, and the standard errors leave that out.", "A stack has a gap if r²SCAN gives it over 0.3 eV at its one k-point. The others are averaged in, and the mean is unsound if they are the majority.", "The learned potential treated Tm as Lu. DFT has Tm with its 4f shell in the core, so the edges leave out any 4f levels.", "By our own rule, a cell is partly crystallised if its cations' strongest Bragg peak is over half a perfect crystal's. Glassy ones have 0.15 to 0.4 of it, and some lie between.", "The hybrid's gaps of these glasses can miss those of real films by about 2 eV either way. Silica's is 9.9 eV against a measured 8.9 (Afanas'ev and Stesmans, 2000)."], "this_stack": {"electron_barrier_ev": null, "hole_barrier_ev": null, "r2scan_gap_at_one_k_point_ev": 0.068}, "mean_of_all_stacks": {"electron_barrier_ev": null, "hole_barrier_ev": null, "percent_with_a_gap": 40.0}, "partly_crystallised": false, "strongest_bragg_peak_of_the_cations": 0.237, "mean_atom_of_the_channel_faces": {"bonds_to_insulator_anions": 2.0, "bonds_to_insulator_cations": 0.0, "bonds_along_the_face": 0.0, "share_with_under_four_bonds": 0.0}, "largest_force_left_ev_angstrom": 0.129, "quench_ps": 13.8, "structure_from_learned_potential": {"lattice_angstrom": [[10.88, 0.0, 0.0], [0.0, 10.88, 0.0], [0.0, 0.0, 33.374]], "sites_fractional": [["Si", 0.9795, 0.9872, 0.4115], ["Si", 0.2596, 0.2762, 0.4117], ["Si", 0.0313, 0.514, 0.4103], ["Si", 0.2499, 0.7155, 0.4129], ["Si", 0.5348, 0.0264, 0.4087], ["Si", 0.7468, 0.2291, 0.4079], ["Si", 0.476, 0.4733, 0.4052], ["Si", 0.7674, 0.7831, 0.4093], ["Si", 0.1287, 0.3771, 0.3653], ["Si", 0.3724, 0.1264, 0.3725], ["Si", 0.132, 0.8715, 0.3745], ["Si", 0.3755, 0.6194, 0.3646], ["Si", 0.6308, 0.3712, 0.3687], ["Si", 0.8791, 0.1198, 0.3647], ["Si", 0.6281, 0.8802, 0.3653], ["Si", 0.877, 0.6257, 0.373], ["Si", 0.001, 0.2509, 0.3261], ["Si", 0.2509, 0.9979, 0.33], ["Si", 0.0031, 0.7511, 0.3298], ["Si", 0.2495, 0.5001, 0.324], ["Si", 0.499, 0.2483, 0.328], ["Si", 0.7519, 0.0013, 0.3241], ["Si", 0.5009, 0.751, 0.3265], ["Si", 0.7527, 0.5027, 0.3288], ["Si", 0.125, 0.125, 0.2852], ["Si", 0.375, 0.375, 0.2852], ["Si", 0.125, 0.625, 0.2852], ["Si", 0.375, 0.875, 0.2852], ["Si", 0.625, 0.125, 0.2852], ["Si", 0.875, 0.375, 0.2852], ["Si", 0.625, 0.625, 0.2852], ["Si", 0.875, 0.875, 0.2852], ["Si", 0.0, 0.0, 0.2445], ["Si", 0.25, 0.25, 0.2445], ["Si", 0.0, 0.5, 0.2445], ["Si", 0.25, 0.75, 0.2445], ["Si", 0.5, 0.0, 0.2445], ["Si", 0.75, 0.25, 0.2445], ["Si", 0.5, 0.5, 0.2445], ["Si", 0.75, 0.75, 0.2445], ["Si", 0.125, 0.375, 0.2037], ["Si", 0.375, 0.125, 0.2037], ["Si", 0.125, 0.875, 0.2037], ["Si", 0.375, 0.625, 0.2037], ["Si", 0.625, 0.375, 0.2037], ["Si", 0.875, 0.125, 0.2037], ["Si", 0.625, 0.875, 0.2037], ["Si", 0.875, 0.625, 0.2037], ["Si", 0.0, 0.25, 0.163], ["Si", 0.25, 0.0, 0.163], ["Si", 0.0, 0.75, 0.163], ["Si", 0.25, 0.5, 0.163], ["Si", 0.5, 0.25, 0.163], ["Si", 0.75, 0.0, 0.163], ["Si", 0.5, 0.75, 0.163], ["Si", 0.75, 0.5, 0.163], ["Si", 0.125, 0.125, 0.1222], ["Si", 0.375, 0.375, 0.1222], ["Si", 0.125, 0.625, 0.1222], ["Si", 0.375, 0.875, 0.1222], ["Si", 0.625, 0.125, 0.1222], ["Si", 0.875, 0.375, 0.1222], ["Si", 0.625, 0.625, 0.1222], ["Si", 0.875, 0.875, 0.1222], ["Si", 0.9994, 0.0006, 0.0803], ["Si", 0.2483, 0.2527, 0.079], ["Si", 0.9951, 0.5046, 0.0817], ["Si", 0.247, 0.7536, 0.0805], ["Si", 0.4868, 0.0148, 0.0816], ["Si", 0.7471, 0.252, 0.0817], ["Si", 0.4969, 0.5029, 0.0808], ["Si", 0.7473, 0.7531, 0.0811], ["Si", 0.1184, 0.3802, 0.0408], ["Si", 0.3711, 0.1388, 0.0329], ["Si", 0.1245, 0.881, 0.0378], ["Si", 0.3657, 0.6207, 0.0396], ["Si", 0.6255, 0.3815, 0.0411], ["Si", 0.8732, 0.1276, 0.0408], ["Si", 0.6153, 0.8866, 0.0459], ["Si", 0.872, 0.6293, 0.0396], ["Si", 0.9768, 0.2719, 0.0005], ["Si", 0.2657, 0.9842, 0.9928], ["Si", 0.0145, 0.7356, 0.9992], ["Si", 0.2171, 0.5202, 0.9972], ["Si", 0.5254, 0.2559, 0.9934], ["Si", 0.7161, 0.0307, 0.0042], ["Si", 0.4729, 0.7769, 0.0071], ["Si", 0.7692, 0.4818, 0.9991], ["Tm", 0.9948, 0.2417, 0.4747], ["O", 0.6407, 0.1553, 0.6919], ["Nb", 0.8776, 0.001, 0.8367], ["O", 0.6679, 0.5703, 0.8676], ["Nb", 0.3565, 0.0548, 0.8935], ["O", 0.4312, 0.5903, 0.8929], ["O", 0.6788, 0.8908, 0.6674], ["Nb", 0.1049, 0.4232, 0.6752], ["O", 0.8897, 0.8272, 0.8345], ["O", 0.0387, 0.5853, 0.5626], ["O", 0.8782, 0.1654, 0.5276], ["O", 0.9315, 0.6208, 0.8839], ["O", 0.3064, 0.1536, 0.7911], ["Tm", 0.3533, 0.4067, 0.9044], ["O", 0.6294, 0.1453, 0.9895], ["Tm", 0.6495, 0.4119, 0.909], ["Nb", 0.3379, 0.7477, 0.7782], ["O", 0.1422, 0.1082, 0.7383], ["Nb", 0.6038, 0.8795, 0.9325], ["O", 0.5498, 0.7497, 0.9649], ["O", 0.0624, 0.3657, 0.5299], ["O", 0.3886, 0.174, 0.7111], ["O", 0.7872, 0.6112, 0.5485], ["O", 0.8494, 0.393, 0.5819], ["O", 0.4992, 0.0145, 0.9273], ["O", 0.5519, 0.5361, 0.527], ["O", 0.8234, 0.2724, 0.4457], ["O", 0.9561, 0.7959, 0.9599], ["O", 0.1965, 0.6144, 0.7695], ["O", 0.7235, 0.0566, 0.8483], ["O", 0.9656, 0.0025, 0.8866], ["O", 0.9974, 0.536, 0.6393], ["Nb", 0.0137, 0.4239, 0.5798], ["O", 0.6143, 0.4906, 0.6085], ["Tm", 0.9929, 0.8004, 0.9], ["O", 0.3004, 0.3485, 0.8394], ["O", 0.5731, 0.1826, 0.7801], ["O", 0.7537, 0.0946, 0.6077], ["Nb", 0.9623, 0.7034, 0.632], ["O", 0.523, 0.3424, 0.8615], ["Nb", 0.6229, 0.8818, 0.4916], ["O", 0.0025, 0.4493, 0.4532], ["O", 0.4399, 0.8224, 0.8824], ["Nb", 0.4417, 0.6226, 0.4912], ["O", 0.5383, 0.4004, 0.7022], ["O", 0.681, 0.7756, 0.737], ["O", 0.8351, 0.337, 0.753], ["O", 0.9397, 0.7338, 0.7543], ["O", 0.3728, 0.3741, 0.4204], ["O", 0.1158, 0.6282, 0.9881], ["O", 0.5154, 0.5453, 0.4463], ["Tm", 0.1084, 0.5452, 0.4981], ["O", 0.5103, 0.7796, 0.5144], ["Nb", 0.5305, 0.2511, 0.7258], ["O", 0.1973, 0.5414, 0.8644], ["O", 0.9958, 0.7071, 0.4954], ["O", 0.0729, 0.2967, 0.8656], ["Nb", 0.2845, 0.6969, 0.8729], ["Nb", 0.8942, 0.7388, 0.5368], ["O", 0.5086, 0.3225, 0.9494], ["O", 0.3702, 0.8753, 0.9913], ["O", 0.8721, 0.3744, 0.9889], ["O", 0.0103, 0.5245, 0.7217], ["Nb", 0.5562, 0.7031, 0.858], ["Nb", 0.734, 0.1467, 0.5513], ["O", 0.9715, 0.482, 0.8105], ["O", 0.2591, 0.3799, 0.7006], ["O", 0.8755, 0.8807, 0.4209], ["Nb", 0.1295, 0.4086, 0.8308], ["O", 0.3992, 0.908, 0.7863], ["Nb", 0.1105, 0.6892, 0.7283], ["O", 0.5207, 0.9581, 0.4524], ["Nb", 0.4417, 0.2647, 0.8189], ["Nb", 0.7404, 0.0479, 0.6627], ["O", 0.3376, 0.7285, 0.4521], ["Nb", 0.8613, 0.5018, 0.751], ["Tm", 0.3981, 0.5379, 0.6964], ["O", 0.7772, 0.5961, 0.7953], ["O", 0.01, 0.061, 0.4511], ["O", 0.4238, 0.6605, 0.8209], ["O", 0.6367, 0.1316, 0.4199], ["O", 0.8789, 0.061, 0.6926], ["O", 0.2341, 0.0157, 0.9457], ["O", 0.1223, 0.3567, 0.6221], ["O", 0.7577, 0.5646, 0.7109], ["O", 0.8144, 0.384, 0.8756], ["O", 0.6341, 0.0362, 0.5229], ["Nb", 0.7928, 0.7866, 0.7795], ["O", 0.1397, 0.3354, 0.778], ["O", 0.7073, 0.5175, 0.9573], ["Tm", 0.195, 0.9915, 0.7959], ["O", 0.6488, 0.2939, 0.549], ["O", 0.2173, 0.017, 0.8629], ["O", 0.532, 0.6581, 0.6678], ["O", 0.0322, 0.209, 0.9612], ["O", 0.7796, 0.9606, 0.7795], ["O", 0.1409, 0.6136, 0.4271], ["O", 0.302, 0.2078, 0.9064], ["Tm", 0.0963, 0.1412, 0.9085], ["O", 0.3012, 0.5556, 0.5095], ["O", 0.7842, 0.858, 0.5201], ["O", 0.026, 0.2947, 0.6976], ["O", 0.2651, 0.4601, 0.9566], ["O", 0.6814, 0.8031, 0.8915], ["O", 0.4136, 0.3463, 0.7673], ["O", 0.2223, 0.7875, 0.8288], ["O", 0.9941, 0.0742, 0.8009], ["O", 0.6327, 0.7956, 0.816], ["O", 0.1824, 0.7607, 0.9098], ["Nb", 0.6767, 0.4702, 0.5622], ["O", 0.4248, 0.6726, 0.7388], ["Tm", 0.9492, 0.1681, 0.741], ["Tm", 0.5823, 0.9965, 0.8058], ["Nb", 0.8433, 0.5286, 0.8501], ["O", 0.7327, 0.9508, 0.9618], ["O", 0.9657, 0.8071, 0.5858], ["O", 0.2023, 0.6045, 0.6865], ["O", 0.7946, 0.6966, 0.6397], ["Nb", 0.6791, 0.7089, 0.6833], ["O", 0.6899, 0.7707, 0.4517], ["Nb", 0.247, 0.2411, 0.7439], ["O", 0.1814, 0.2533, 0.4509], ["O", 0.1911, 0.8365, 0.7477], ["O", 0.0239, 0.7758, 0.676], ["O", 0.4598, 0.0987, 0.8481]]}, "structure_after_r2scan": {"lattice_angstrom": [[10.88, 0.0, 0.0], [0.0, 10.88, 0.0], [0.0, 0.0, 33.374]], "sites_fractional": [["Si", 0.9842, 0.9875, 0.4088], ["Si", 0.2593, 0.2833, 0.4127], ["Si", 0.0252, 0.5105, 0.4069], ["Si", 0.2519, 0.7073, 0.4117], ["Si", 0.5377, 0.0216, 0.4087], ["Si", 0.7472, 0.2259, 0.4074], ["Si", 0.4807, 0.4727, 0.402], ["Si", 0.7743, 0.7847, 0.4063], ["Si", 0.1277, 0.3737, 0.3645], ["Si", 0.3707, 0.1242, 0.3751], ["Si", 0.1353, 0.868, 0.3745], ["Si", 0.378, 0.6185, 0.3631], ["Si", 0.6347, 0.3688, 0.3678], ["Si", 0.8799, 0.1192, 0.3641], ["Si", 0.6292, 0.8794, 0.3645], ["Si", 0.8775, 0.6263, 0.3709], ["Si", 0.0003, 0.2496, 0.3252], ["Si", 0.2516, 0.9981, 0.3302], ["Si", 0.005, 0.7516, 0.329], ["Si", 0.2487, 0.4988, 0.3237], ["Si", 0.4978, 0.2462, 0.3287], ["Si", 0.752, 0.0018, 0.3237], ["Si", 0.5017, 0.7515, 0.3256], ["Si", 0.7523, 0.5021, 0.3277], ["Si", 0.125, 0.125, 0.2852], ["Si", 0.375, 0.375, 0.2852], ["Si", 0.125, 0.625, 0.2852], ["Si", 0.375, 0.875, 0.2852], ["Si", 0.625, 0.125, 0.2852], ["Si", 0.875, 0.375, 0.2852], ["Si", 0.625, 0.625, 0.2852], ["Si", 0.875, 0.875, 0.2852], ["Si", 0.0, 0.0, 0.2445], ["Si", 0.25, 0.25, 0.2445], ["Si", 0.0, 0.5, 0.2445], ["Si", 0.25, 0.75, 0.2445], ["Si", 0.5, 0.0, 0.2445], ["Si", 0.75, 0.25, 0.2445], ["Si", 0.5, 0.5, 0.2445], ["Si", 0.75, 0.75, 0.2445], ["Si", 0.125, 0.375, 0.2037], ["Si", 0.375, 0.125, 0.2037], ["Si", 0.125, 0.875, 0.2037], ["Si", 0.375, 0.625, 0.2037], ["Si", 0.625, 0.375, 0.2037], ["Si", 0.875, 0.125, 0.2037], ["Si", 0.625, 0.875, 0.2037], ["Si", 0.875, 0.625, 0.2037], ["Si", 0.0, 0.25, 0.163], ["Si", 0.25, 0.0, 0.163], ["Si", 0.0, 0.75, 0.163], ["Si", 0.25, 0.5, 0.163], ["Si", 0.5, 0.25, 0.163], ["Si", 0.75, 0.0, 0.163], ["Si", 0.5, 0.75, 0.163], ["Si", 0.75, 0.5, 0.163], ["Si", 0.125, 0.125, 0.1222], ["Si", 0.375, 0.375, 0.1222], ["Si", 0.125, 0.625, 0.1222], ["Si", 0.375, 0.875, 0.1222], ["Si", 0.625, 0.125, 0.1222], ["Si", 0.875, 0.375, 0.1222], ["Si", 0.625, 0.625, 0.1222], ["Si", 0.875, 0.875, 0.1222], ["Si", 0.001, 0.9985, 0.0807], ["Si", 0.2496, 0.2506, 0.0789], ["Si", 0.997, 0.5016, 0.0817], ["Si", 0.2488, 0.7511, 0.0807], ["Si", 0.4897, 0.0121, 0.0815], ["Si", 0.748, 0.2502, 0.0819], ["Si", 0.4991, 0.4998, 0.0811], ["Si", 0.7492, 0.7511, 0.081], ["Si", 0.1195, 0.3762, 0.0403], ["Si", 0.3718, 0.1326, 0.0327], ["Si", 0.1235, 0.8757, 0.0381], ["Si", 0.3675, 0.6159, 0.0399], ["Si", 0.6258, 0.3774, 0.0406], ["Si", 0.8753, 0.1256, 0.0414], ["Si", 0.6182, 0.8846, 0.0451], ["Si", 0.8714, 0.6237, 0.0395], ["Si", 0.9776, 0.2677, 0.0003], ["Si", 0.2682, 0.9735, 0.9948], ["Si", 0.016, 0.7274, 0.0004], ["Si", 0.2193, 0.5162, 0.9975], ["Si", 0.5265, 0.247, 0.9946], ["Si", 0.7208, 0.0298, 0.0043], ["Si", 0.4753, 0.7712, 0.0084], ["Si", 0.7708, 0.4752, 0.9991], ["Tm", 0.9929, 0.241, 0.474], ["O", 0.6445, 0.1046, 0.6928], ["Nb", 0.8829, 0.9739, 0.8379], ["O", 0.6814, 0.5497, 0.8691], ["Nb", 0.3621, 0.0337, 0.8951], ["O", 0.4463, 0.5654, 0.8933], ["O", 0.6912, 0.8465, 0.6652], ["Nb", 0.1171, 0.3926, 0.6773], ["O", 0.8971, 0.7992, 0.8364], ["O", 0.0389, 0.5804, 0.5817], ["O", 0.8976, 0.1507, 0.5284], ["O", 0.9429, 0.5921, 0.8859], ["O", 0.3154, 0.1303, 0.7912], ["Tm", 0.3569, 0.3861, 0.9074], ["O", 0.6337, 0.1411, 0.9868], ["Tm", 0.6566, 0.3929, 0.9115], ["Nb", 0.3518, 0.7167, 0.7784], ["O", 0.1482, 0.0678, 0.7414], ["Nb", 0.6226, 0.867, 0.9376], ["O", 0.5543, 0.7374, 0.9665], ["O", 0.0666, 0.3769, 0.5314], ["O", 0.3937, 0.1342, 0.7142], ["O", 0.8111, 0.5758, 0.5465], ["O", 0.8617, 0.3607, 0.5844], ["O", 0.5051, 0.9866, 0.9279], ["O", 0.5704, 0.5198, 0.5226], ["O", 0.8191, 0.2634, 0.4471], ["O", 0.9549, 0.7832, 0.9603], ["O", 0.2279, 0.5798, 0.766], ["O", 0.7294, 0.0296, 0.8501], ["O", 0.9723, 0.9785, 0.8872], ["O", 0.9907, 0.489, 0.6478], ["Nb", 0.021, 0.4056, 0.5848], ["O", 0.6218, 0.4734, 0.604], ["Tm", 0.9963, 0.7761, 0.9013], ["O", 0.3122, 0.3225, 0.8402], ["O", 0.5789, 0.1484, 0.7806], ["O", 0.7628, 0.0655, 0.6084], ["Nb", 0.9684, 0.6621, 0.6322], ["O", 0.5377, 0.3217, 0.8595], ["Nb", 0.6375, 0.8651, 0.49], ["O", 0.9928, 0.4465, 0.4497], ["O", 0.4354, 0.7986, 0.8797], ["Nb", 0.4536, 0.6105, 0.489], ["O", 0.5484, 0.3541, 0.7001], ["O", 0.7027, 0.7403, 0.7365], ["O", 0.8475, 0.3007, 0.7546], ["O", 0.954, 0.6971, 0.7573], ["O", 0.3748, 0.3795, 0.4188], ["O", 0.1184, 0.6234, 0.9871], ["O", 0.5266, 0.5443, 0.4428], ["Tm", 0.1354, 0.517, 0.4891], ["O", 0.5218, 0.7652, 0.5128], ["Nb", 0.5395, 0.2087, 0.7255], ["O", 0.2096, 0.5152, 0.8649], ["O", 0.0343, 0.6781, 0.5053], ["O", 0.084, 0.2712, 0.8667], ["Nb", 0.2891, 0.6781, 0.8728], ["Nb", 0.9096, 0.7127, 0.5397], ["O", 0.5063, 0.3116, 0.9496], ["O", 0.3713, 0.8645, 0.9906], ["O", 0.8728, 0.3684, 0.9868], ["O", 0.0257, 0.4869, 0.7267], ["Nb", 0.5605, 0.677, 0.8617], ["Nb", 0.7539, 0.1273, 0.5527], ["O", 0.9824, 0.4522, 0.8124], ["O", 0.2745, 0.3384, 0.7014], ["O", 0.8772, 0.8851, 0.4209], ["Nb", 0.1414, 0.3818, 0.832], ["O", 0.4027, 0.8831, 0.7879], ["Nb", 0.1156, 0.6586, 0.7292], ["O", 0.5349, 0.9505, 0.4529], ["Nb", 0.4531, 0.2443, 0.8185], ["Nb", 0.7487, 0.005, 0.662], ["O", 0.3355, 0.7112, 0.4527], ["Nb", 0.8728, 0.4659, 0.7536], ["Tm", 0.4062, 0.4922, 0.7093], ["O", 0.7871, 0.5634, 0.797], ["O", 0.0227, 0.0691, 0.4465], ["O", 0.4302, 0.6336, 0.8223], ["O", 0.6347, 0.1312, 0.4185], ["O", 0.8868, 0.0227, 0.6917], ["O", 0.2345, 0.0011, 0.947], ["O", 0.1338, 0.3291, 0.6234], ["O", 0.769, 0.5244, 0.7136], ["O", 0.8216, 0.3576, 0.8776], ["O", 0.6634, 0.0134, 0.5233], ["Nb", 0.7992, 0.7534, 0.7818], ["O", 0.1548, 0.3089, 0.7793], ["O", 0.7093, 0.5113, 0.9568], ["Tm", 0.21, 0.9622, 0.7974], ["O", 0.662, 0.2694, 0.548], ["O", 0.2262, 0.992, 0.8641], ["O", 0.5388, 0.6035, 0.6718], ["O", 0.033, 0.2024, 0.961], ["O", 0.7838, 0.9284, 0.7815], ["O", 0.1414, 0.6038, 0.4242], ["O", 0.3066, 0.1874, 0.9072], ["Tm", 0.1005, 0.1185, 0.9114], ["O", 0.3223, 0.5317, 0.5089], ["O", 0.8008, 0.8212, 0.5165], ["O", 0.0549, 0.2555, 0.7033], ["O", 0.2673, 0.4552, 0.9565], ["O", 0.6798, 0.786, 0.8936], ["O", 0.4312, 0.3265, 0.7665], ["O", 0.2238, 0.7593, 0.8282], ["O", 0.997, 0.0474, 0.8021], ["O", 0.6398, 0.7615, 0.8165], ["O", 0.1868, 0.7401, 0.9096], ["Nb", 0.6857, 0.4473, 0.5583], ["O", 0.4543, 0.6548, 0.7415], ["Tm", 0.9554, 0.1288, 0.7415], ["Tm", 0.5862, 0.9664, 0.8092], ["Nb", 0.8537, 0.501, 0.8523], ["O", 0.7523, 0.9527, 0.9617], ["O", 0.9465, 0.787, 0.5914], ["O", 0.2117, 0.558, 0.6879], ["O", 0.8019, 0.6443, 0.6415], ["Nb", 0.6847, 0.6635, 0.684], ["O", 0.6967, 0.7603, 0.4482], ["Nb", 0.2473, 0.2072, 0.7433], ["O", 0.1846, 0.2843, 0.4544], ["O", 0.1989, 0.8017, 0.7479], ["O", 0.0416, 0.7281, 0.6773], ["O", 0.466, 0.0785, 0.8501]]}, "definitions": "The barrier for holes is the channel's valence edge less the insulator's, and that for electrons is the insulator's conduction edge less the channel's. By our own rule, the glass's valence edge passes over one filled level for every 20 anions, which in oxides usually puts it 0.2 to 0.7 eV under the highest, and with nitrogen can put it further. Its conduction edge passes over up to as many empty levels that are spread over fewer than ten atoms.", "notes_on_the_results": {"why_null": "Most of this design's stacks have no gap, so charge can cross their interfaces and pin the line-up. The mean barriers are left null, as are those of each stack with no gap."}, "run_times": ["r²SCAN and HSE06 on the channel's crystal in our DFT code (8 atoms): 26 s on 16 vCPUs (Intel Xeon).", "melt, quench and vibrations of the glass with PET-MAD, 6 runs (96 atoms): 932 to 2,801 s each on 4 vCPUs (AMD EPYC, Intel Xeon).", "r²SCAN relaxation of the glass in our DFT code, 6 runs (96 atoms): 214 to 690 s each on 16 vCPUs (AMD EPYC, Intel Xeon).", "levels of the glass in our DFT code, once with HSE06 and twice with dielectric-dependent PBE0, 6 runs (96 atoms): 228 to 681 s each on 16 vCPUs (AMD EPYC).", "melt and quench of the insulator on the channel with PET-MAD, 10 runs (213 atoms): 555 to 1,135 s each on 16 vCPUs (AMD EPYC, Intel Xeon).", "r²SCAN relaxation of the stack in our DFT code, 10 runs (213 atoms): 129 to 324 s each on 16 vCPUs (AMD EPYC, Intel Xeon)."]}